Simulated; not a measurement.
{"what": "Decomposition of CH2CCHC(CH2)OH in the gas", "formula": "C5H6O", "about": "The first step by which one uncharged molecule falls into two, in the gas, which competes with atomic layer deposition. Routes of several steps, chains of radicals, reactions between molecules and those on surfaces weren't searched, and any of them can be far faster. The molecule is a precursor, a co-reactant or a possible by-product of a cycle that deposits a conductor, and may never have been made. Formulas show which atoms are joined, and no multiple bonds.", "method": {"program": "The DFT code, in Gaussian basis sets, with all electrons and scalar relativity (X2C), but for the values that are marked as in plane waves.", "search": "The learned potential OrbMol-v2 searched each species' shapes, conformers and spins. It also ranked the breaking of every bond outside a ring, and the usual eliminations, in which an atom or group moves through a ring of up to six to another that then leaves. It sought the saddles of up to six with low products. DFT followed the loss of each ligand from a metal, and what the potential found likeliest of the rest. Retro-ene steps, those that break two bonds of a ring, and most within one alkyl group weren't searched.", "structures": "The lowest few forms of each low spin, and the saddles, were relaxed in PBE0-D3(BJ), which also gave the harmonic vibrations. That used x2c-TZVPPall on C and H, and the energies' basis on other atoms.", "energies": "Single points on those structures, each with a search for lower electronic states, in x2c-TZVPPall (quadruple zeta from K on) with added diffuse functions, and with no counterpoise correction. Open shells are unrestricted, and so is a singlet where that lowers it. Each species has the spin that is lowest in ωB97M-V, which is the main method, and a saddle has the molecule's. ωB97M(2) is a double hybrid, which can fail badly for a partly filled d shell.", "CCSD(T)": "On restricted Hartree–Fock orbitals, in x2c-TZVPPall, plus MP2's change on going to x2c-QZVPPall with added diffuse functions. Hf to Hg instead have cc-pwCVTZ-PP and cc-pwCVQZ-PP, with core potentials. The valence is correlated, with any shells just under it. It isn't extrapolated to a complete basis.", "plane_waves": "Four functionals that are used on metals' surfaces are shown for comparison, and enter no rate. They are PAW single points on the same structures and spins, with 10 Å or more between periodic images, and cutoffs centred on 510 or 570 eV. RPBE has no dispersion, and optB88-vdW is close kin to rev-vdW-DF2, so their agreement shows little.", "thermal_terms": "An ideal gas of rigid rotors with unscaled harmonic vibrations, in one conformer. The entropy of modes under about 100 cm⁻¹ is damped by Grimme's formula. All the methods share these terms, and the spin–orbit shift.", "charges_and_bond_orders": "Intrinsic charges come from the DFT code's own form of intrinsic atomic orbitals, and bond orders are Wiberg–Mayer indices in similar orbitals.", "rates": "A channel with a saddle has transition-state theory's rate, with no tunnelling. One without is a rough ceiling, as no path was calculated: the equilibrium constant, times the rate at which its products would rejoin at every collision of hard spheres 5 Å across. That ceiling and kT/h cap every channel. A barrier to rejoining, a change of spin or the need to line up can make the real rate lower by powers of ten. Each is then slowed to 100 Pa of N2 by Lindemann and Hinshelwood's formula, with strong collisions and harmonic states. They're forward rates alone, and an error of 10 kJ/mol changes one 8-fold at 300 °C. The shared entropies' error can be tenfold too, and isn't in the spread."}, "check_against_measurements": "A check on 9 measured activation energies (of β-hydride elimination from alkyls of B, Al and Ga, and of the decay of SiH4, Si2H6 and GeH4) missed its marks, as only 5 gave a saddle in PBE0. With ωB97M-V added for such saddles, 9 of the same cases give one, and ωB97M-V is off by a mean of 10 kJ/mol (6.3%), and most on Si2H6, whose saddle lies under its products. Its changes between like molecules are 83% off, and too few are clear for a verdict. On 36 measured main-group bond enthalpies (nearly all to H, halogens or alkyls, and none of them to Ga or In), ωB97M-V is off by a mean of 10 kJ/mol (3.1%), and passes the marks that were set beforehand. Those had too few cases like this molecule's fastest channel to check it. Against 5 measured rates of silanes' and aluminium alkyls' eliminations at high pressure, the rates were off by a mean factor of 18.1 in ωB97M-V, 19.8 in PBE0-D3(BJ) and 86.0 in r²SCAN-D4. As free-energy barriers, in ωB97M-V, 8 differences between them of over 0.2 eV (0.68 on average) were 29% off, and 100% had the right sign. So ωB97M-V missed our pass mark (tenfold, with differences under 50% off and 85% right in sign). No transition metal's rate was checked, nor the slowing at low pressure.", "searched": {"starts_of_the_molecule": 40, "channels_ranked_by_the_learned_potential": 11, "saddles_sought": 2, "saddles_that_it_found": 2}, "doubts": ["A molecule with a ring or a multiple bond often falls apart fastest by a shift of hydrogen, a retro-ene step or its ring's opening, which the total lacks."], "channels": [{"reaction": "CH2CCHC(CH2)OH → CH2CCHCCH + H2O", "how": "H moves from C to O through a ring of 6 atoms, and the bond between that O and C breaks", "products_less_the_molecule": {"enthalpy_at_298_K_kJ_per_mol": {"ωB97M-V": 133.1, "PBE0-D3(BJ)": 152.8, "r²SCAN-D4": 149.3, "ωB97M(2)": 127.8, "CCSD(T)": 123.5}, "agreement": "They agree on its sign, and span 29 kJ/mol, or 22% of ωB97M-V's.", "the_same_in_plane_waves": {"rev-vdW-DF2": 142.1, "r²SCAN+rVV10": 152.6, "optB88-vdW": 138.6, "RPBE": 115.5}, "PBE0-D3(BJ)_entropy_at_298_K_and_1_bar_J_per_mol_K": 163}, "saddle": {"notes": "It's the lowest of 24 tries with the learned potential, refined in PBE0-D3(BJ). It was followed downhill to both sides in PBE0-D3(BJ).", "over_the_molecule": {"enthalpy_at_298_K_kJ_per_mol": {"ωB97M-V": 294.0, "PBE0-D3(BJ)": 283.1, "r²SCAN-D4": 275.1, "ωB97M(2)": 294.6, "CCSD(T)": 299.3}, "agreement": "They agree on its sign, and span 24 kJ/mol, or 8% of ωB97M-V's.", "the_same_in_plane_waves": {"rev-vdW-DF2": 267.6, "r²SCAN+rVV10": 274.3, "optB88-vdW": 274.2, "RPBE": 275.4}, "PBE0-D3(BJ)_entropy_at_298_K_and_1_bar_J_per_mol_K": -4}, "in_PBE0-D3(BJ)": {"imaginary_wavenumber_cm⁻¹": 594, "breaking": [{"bond": "C–H", "length_Å": 1.638, "PBE0_order": 0.19}, {"bond": "C–O", "length_Å": 1.458, "PBE0_order": 0.85}], "forming": [{"bond": "O–H", "length_Å": 1.159, "PBE0_order": 0.48}], "atoms_Å": "C 0.000 0.000 0.000; H -0.948 -1.329 0.140; H -0.264 0.763 -0.713; C 0.645 -1.079 -0.024; C 0.925 -2.402 0.111; H 1.898 -2.807 0.337; C -0.228 -3.233 0.092; C -0.447 -4.551 0.059; H 0.392 -5.221 -0.053; H -1.432 -4.969 0.204; O -1.411 -2.390 0.200; H -2.009 -2.571 -0.534"}}, "forward_rate_at_300_°C": {"log10_per_s_in_100_Pa_of_N2": {"ωB97M-V": -13.9, "PBE0-D3(BJ)": -12.9, "r²SCAN-D4": -12.2, "ωB97M(2)": -14.0, "CCSD(T)": -14.4}, "in_ωB97M-V": {"at_high_pressure": {"log10_per_s": -13.9, "Arrhenius_energy_kJ_per_mol": 300, "log10_of_the_prefactor_per_s": 13.4}, "log10_of_the_share_of_10_Pa_of_this_reactant_that_this_step_alone_would_split_at_equilibrium": -0.1}}}, {"reaction": "CH2CCHC(CH2)OH → CH2CCHC(CH2)O + H", "how": "a covalent bond breaks", "products_less_the_molecule": {"enthalpy_at_298_K_kJ_per_mol": {"ωB97M-V": 351.1, "PBE0-D3(BJ)": 339.9, "r²SCAN-D4": 330.8, "ωB97M(2)": 352.6, "CCSD(T)": 355.1}, "agreement": "They agree on its sign, and span 24 kJ/mol, or 7% of ωB97M-V's.", "the_same_in_plane_waves": {"rev-vdW-DF2": 348.1, "r²SCAN+rVV10": 330.6, "optB88-vdW": 340.6, "RPBE": 319.4}, "PBE0-D3(BJ)_entropy_at_298_K_and_1_bar_J_per_mol_K": 121}, "ceiling_on_the_forward_rate_at_300_°C": {"log10_per_s_in_100_Pa_of_N2": {"ωB97M-V": -15.0, "PBE0-D3(BJ)": -14.0, "r²SCAN-D4": -13.2, "ωB97M(2)": -15.2, "CCSD(T)": -15.4}, "in_ωB97M-V": {"at_high_pressure": {"log10_per_s": -15.0, "Arrhenius_energy_kJ_per_mol": 352, "log10_of_the_prefactor_per_s": 17.1}, "log10_of_the_share_of_10_Pa_of_this_reactant_that_this_step_alone_would_split_at_equilibrium": -10.8}}}, {"reaction": "CH2CCHC(CH2)OH → CH2C(OH)CHCCH + H", "how": "a covalent bond breaks", "products_less_the_molecule": {"enthalpy_at_298_K_kJ_per_mol": {"ωB97M-V": 350.9, "PBE0-D3(BJ)": 339.1, "r²SCAN-D4": 331.9, "ωB97M(2)": 347.5, "CCSD(T)": 348.4}, "agreement": "They agree on its sign, and span 19 kJ/mol, or 5% of ωB97M-V's.", "the_same_in_plane_waves": {"rev-vdW-DF2": 348.1, "r²SCAN+rVV10": 331.6, "optB88-vdW": 344.0, "RPBE": 328.5}, "PBE0-D3(BJ)_entropy_at_298_K_and_1_bar_J_per_mol_K": 118}, "ceiling_on_the_forward_rate_at_300_°C": {"log10_per_s_in_100_Pa_of_N2": {"ωB97M-V": -15.1, "PBE0-D3(BJ)": -14.0, "r²SCAN-D4": -13.3, "ωB97M(2)": -14.8, "CCSD(T)": -14.8}, "in_ωB97M-V": {"at_high_pressure": {"log10_per_s": -15.1, "Arrhenius_energy_kJ_per_mol": 354, "log10_of_the_prefactor_per_s": 17.2}, "log10_of_the_share_of_10_Pa_of_this_reactant_that_this_step_alone_would_split_at_equilibrium": -10.8}}}, {"reaction": "CH2CCHC(CH2)OH → CH2CCCCH2 + H2O", "how": "H moves from C to O through a ring of 4 atoms, and the bond between that O and C breaks", "products_less_the_molecule": {"enthalpy_at_298_K_kJ_per_mol": {"ωB97M-V": 146.8, "PBE0-D3(BJ)": 144.3, "r²SCAN-D4": 128.1, "ωB97M(2)": 145.5, "CCSD(T)": 135.5}, "agreement": "They agree on its sign, and span 19 kJ/mol, or 13% of ωB97M-V's.", "the_same_in_plane_waves": {"rev-vdW-DF2": 120.3, "r²SCAN+rVV10": 132.0, "optB88-vdW": 117.2, "RPBE": 92.0}, "PBE0-D3(BJ)_entropy_at_298_K_and_1_bar_J_per_mol_K": 152}, "saddle": {"notes": "It's the lowest of 40 tries with the learned potential, refined in PBE0-D3(BJ). It was followed downhill to both sides in PBE0-D3(BJ).", "over_the_molecule": {"enthalpy_at_298_K_kJ_per_mol": {"ωB97M-V": 320.8, "PBE0-D3(BJ)": 315.7, "r²SCAN-D4": 303.6, "ωB97M(2)": 324.8, "CCSD(T)": 327.8}, "agreement": "They agree on its sign, and span 24 kJ/mol, or 8% of ωB97M-V's.", "the_same_in_plane_waves": {"rev-vdW-DF2": 290.2, "r²SCAN+rVV10": 304.1, "optB88-vdW": 294.3, "RPBE": 288.2}, "PBE0-D3(BJ)_entropy_at_298_K_and_1_bar_J_per_mol_K": 12}, "in_PBE0-D3(BJ)": {"imaginary_wavenumber_cm⁻¹": 584, "breaking": [{"bond": "C–H", "length_Å": 1.755, "PBE0_order": 0.21}, {"bond": "C–O", "length_Å": 1.594, "PBE0_order": 0.67}], "forming": [{"bond": "O–H", "length_Å": 1.05, "PBE0_order": 0.57}], "atoms_Å": "C 0.000 0.000 0.000; H -0.743 0.637 -0.467; H 1.038 0.305 -0.065; C -0.342 -1.101 0.621; C -0.693 -2.142 1.293; H -1.507 -3.076 2.536; C -0.811 -3.476 0.904; C -0.479 -4.401 0.020; H 0.036 -4.078 -0.875; H -0.666 -5.455 0.164; O -1.602 -4.053 2.162; H -2.524 -4.215 1.909"}}, "forward_rate_at_300_°C": {"log10_per_s_in_100_Pa_of_N2": {"ωB97M-V": -15.6, "PBE0-D3(BJ)": -15.1, "r²SCAN-D4": -14.0, "ωB97M(2)": -15.9, "CCSD(T)": -16.2}, "in_ωB97M-V": {"at_high_pressure": {"log10_per_s": -15.6, "Arrhenius_energy_kJ_per_mol": 325, "log10_of_the_prefactor_per_s": 14.1}, "log10_of_the_share_of_10_Pa_of_this_reactant_that_this_step_alone_would_split_at_equilibrium": -0.7}}}], "these_channels_together": {"conditions": "10 Pa of the vapour in 100 Pa of N2. In ωB97M-V at 300 °C the fastest is CH2CCHC(CH2)OH → CH2CCHCCH + H2O, which has the rate of its saddle. It's for single molecules, with no oligomer counted.", "fastest_of_them_at_300_°C": "the same in every method", "log10_of_the_forward_rate_per_s": {"100 °C": {"ωB97M-V": -28.5, "PBE0-D3(BJ)": -27.0, "r²SCAN-D4": -25.8, "ωB97M(2)": -28.6, "CCSD(T)": -29.2}, "200 °C": {"ωB97M-V": -19.7, "PBE0-D3(BJ)": -18.5, "r²SCAN-D4": -17.6, "ωB97M(2)": -19.7, "CCSD(T)": -20.2}, "300 °C": {"ωB97M-V": -13.8, "PBE0-D3(BJ)": -12.8, "r²SCAN-D4": -12.1, "ωB97M(2)": -13.9, "CCSD(T)": -14.2}, "400 °C": {"ωB97M-V": -9.6, "PBE0-D3(BJ)": -8.7, "r²SCAN-D4": -8.1, "ωB97M(2)": -9.6, "CCSD(T)": -9.8}}, "spread_across_methods_in_powers_of_ten": {"100 °C": 3.4, "200 °C": 2.6, "300 °C": 2.1, "400 °C": 1.7}, "°C_at_which_the_forward_rate_reaches_0.01_per_s": {"ωB97M-V": 670, "PBE0-D3(BJ)": 640, "r²SCAN-D4": 620, "ωB97M(2)": 670, "CCSD(T)": 675}, "°C_at_which_CH2CCHC(CH2)OH → CH2CCHCCH + H2O_alone_would_split_1%_of_10_Pa_of_its_reactant_at_equilibrium": {"ωB97M-V": 145, "PBE0-D3(BJ)": 210, "r²SCAN-D4": 195, "ωB97M(2)": 130, "CCSD(T)": 115}}, "species": [{"species": "CH2CCHC(CH2)OH", "spin_in_ωB97M-V": "singlet", "in_PBE0-D3(BJ)": {"bond_lengths_Å": {"C–H": [1.08, 1.09], "C–C": [1.3, 1.31, 1.33, 1.46], "C–O": [1.35], "O–H": [0.96]}, "dipole_moment_D": 2.11, "highest_filled_level_eV": -6.43, "orbital_gap_eV": 5.67, "zero_point_energy_kJ_per_mol": 248.1, "entropy_at_298_K_J_per_mol_K": 327, "atoms_Å": "C 0.000 0.000 0.000; H -0.245 0.571 0.890; H -0.021 0.524 -0.951; C 0.332 -1.255 0.072; C 0.605 -2.531 0.138; H 1.628 -2.864 0.271; C -0.425 -3.564 0.039; C -0.136 -4.864 0.108; H 0.887 -5.182 0.239; H -0.913 -5.611 0.034; O -1.702 -3.148 -0.126; H -1.716 -2.186 -0.153"}}, {"species": "CH2CCHC(CH2)O", "spin_in_ωB97M-V": "doublet", "in_PBE0-D3(BJ)": {"bond_lengths_Å": {"C–H": [1.08], "C–C": [1.3, 1.31, 1.43, 1.49], "C–O": [1.23]}, "atoms_Å": "C 0.000 0.000 0.000; H 0.215 -0.134 -1.055; H -0.396 -0.848 0.548; C 0.201 1.140 0.585; C 0.416 2.284 1.176; H -0.364 3.037 1.215; C 1.693 2.667 1.833; C 2.783 1.737 1.834; H 2.702 0.764 1.370; H 3.704 2.033 2.317; O 1.794 3.770 2.364"}}, {"species": "H", "spin_in_ωB97M-V": "doublet"}, {"species": "CH2C(OH)CHCCH", "spin_in_ωB97M-V": "doublet", "in_PBE0-D3(BJ)": {"bond_lengths_Å": {"C–H": [1.06, 1.08], "C–C": [1.21, 1.37, 1.39, 1.41], "C–O": [1.35], "O–H": [0.96]}, "atoms_Å": "C 0.000 0.000 0.000; H 0.397 -0.222 -0.961; C -0.473 0.227 1.094; C -0.964 0.550 2.349; H -1.737 -0.056 2.801; C -0.475 1.663 3.058; C -0.942 2.003 4.297; H -1.713 1.408 4.761; H -0.548 2.863 4.819; O 0.491 2.430 2.505; H 0.714 2.066 1.639"}}, {"species": "CH2CCHCCH", "spin_in_ωB97M-V": "singlet", "in_PBE0-D3(BJ)": {"bond_lengths_Å": {"C–H": [1.06, 1.08, 1.09], "C–C": [1.2, 1.29, 1.31, 1.42]}, "atoms_Å": "C 0.000 0.000 0.000; H 0.356 0.836 -0.552; C -0.405 -0.938 0.633; C -0.872 -2.073 1.344; H -0.808 -3.037 0.846; C -1.370 -2.021 2.554; C -1.865 -1.987 3.751; H -1.230 -2.097 4.624; H -2.927 -1.842 3.915"}}, {"species": "H2O", "spin_in_ωB97M-V": "singlet", "in_PBE0-D3(BJ)": {"bond_lengths_Å": {"O–H": [0.96]}, "atoms_Å": "O 0.000 0.000 0.000; H 0.387 0.225 -0.847; H -0.106 -0.952 -0.023"}}, {"species": "CH2CCCCH2", "spin_in_ωB97M-V": "singlet", "in_PBE0-D3(BJ)": {"bond_lengths_Å": {"C–H": [1.08], "C–C": [1.27, 1.31]}, "atoms_Å": "C 0.000 0.000 0.000; H 0.965 -0.279 0.410; H -0.226 -0.313 -1.014; C -0.859 0.688 0.702; C -1.697 1.358 1.386; C -2.535 2.028 2.070; C -3.395 2.716 2.772; H -3.398 3.800 2.749; H -4.131 2.222 3.397"}}], "relaxed_again_in_plane_waves": {"method": "From the same search, relaxed in rev-vdW-DF2 with the spin held, and with vibrations by finite differences. Its entropy is harmonic, at 1 bar, with softer modes raised to 50 cm⁻¹.", "species": [{"species": "CH2CCHC(CH2)OH", "in_rev-vdW-DF2": {"spin": "singlet", "entropy_at_298_K_J_per_mol_K": 331, "wavenumbers_cm⁻¹_(imaginary_as_negative)": "113 134 321 374 389 430 434 623 679 701 790 852 858 865 950 979 1074 1218 1286 1321 1391 1426 1651 1968 3017 3066 3084 3089 3183 3598"}}]}, "run_times": ["search over shapes, conformers and spins, with the learned potential OrbMol-v2, 6 runs (3 to 12 atoms): 15 to 52 s each on 4 vCPUs (AMD EPYC, Intel Xeon).", "rev-vdW-DF2 relaxations and vibrations in plane waves, in the DFT code (12 atoms): 856 s on 8 vCPUs (AMD EPYC).", "single points in four functionals in plane waves, in the DFT code, 10 runs (1 to 12 atoms): 37 to 309 s each on 8 vCPUs (AMD EPYC).", "PBE0-D3(BJ) relaxations and vibrations, in the DFT code, 7 runs (1 to 12 atoms): 3 to 103 s each on 4 vCPUs (AMD EPYC).", "single points in four functionals, with PBE0's charges and bond orders, in the DFT code, 9 runs (1 to 12 atoms): 4 to 106 s each on 4 vCPUs (AMD EPYC).", "survey of the ways to fall apart, with the learned potential OrbMol-v2 (12 atoms): 42 s on 4 vCPUs (AMD EPYC).", "CCSD(T) in a triple-zeta basis, and MP2 in a quadruple-zeta one, in the DFT code, 5 runs (11 to 12 atoms): 37 to 174 s each on 16 vCPUs (AMD EPYC).", "CCSD(T) in a triple-zeta basis, and MP2 in a quadruple-zeta one, in the DFT code, 2 runs (1 to 3 atoms): 2 to 3 s each on 4 vCPUs (AMD EPYC).", "search for a saddle point, with the learned potential OrbMol-v2, 2 runs (12 atoms): 155 to 184 s each on 4 vCPUs (AMD EPYC).", "CCSD(T) in a triple-zeta basis, and MP2 in a quadruple-zeta one, in the DFT code, 2 runs (9 atoms): 15 to 24 s each on 8 vCPUs (AMD EPYC).", "PBE0-D3(BJ) saddle search and vibrations, in the DFT code, 2 runs (12 atoms): 215 to 346 s each on 4 vCPUs (AMD EPYC)."]}